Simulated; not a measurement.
{"property": "core-level binding energies and their shifts (XPS)", "surface": "bare Si(100), with buckled dimers (p(2×2))", "species": "What this step leaves on the surface.", "step": "Dissociative adsorption, on bare Si(100), with buckled dimers (p(2×2)): Ti(NMe₂)₄ dissociates at its bond to NMe₂", "equation": "Ti(NMe₂)₄ → Ti(NMe₂)₃* + NMe₂*", "notation": "A star marks what is bound to the surface. NMe₂ is dimethylamido.", "molecules": ["Ti(NMe₂)₄, tetrakis(dimethylamido)titanium (TDMAT)"], "structure_from": "r²SCAN+rVV10 in our DFT code relaxed it, after a search with a learned potential. In that functional the step's energy is -3.92 eV, where a negative one is downhill. That doesn't show that the step occurs, and the product may have lower forms.", "series": ["Core levels after a step on several surfaces: Ti(NMe₂)₄ dissociates at its bond to NMe₂, changing the surface", "Core levels after a step on bare Si(100), with buckled dimers (p(2×2)): M(NMe₂)₄ dissociates at its bond to NMe₂, changing the central atom M", "Core levels after a step on bare Si(100), with buckled dimers (p(2×2)): TiL₄ dissociates at its bond to L, changing the ligand L", "Core levels after a step on bare Si(100), with buckled dimers (p(2×2)): Ti(NMe₂)₄ loses one NMe₂ after another, the first as it arrives from the gas, changing the number of ligands already lost"], "slab": "The slab was cut from the bulk crystal, with 7 atomic layers and an H-capped back. The lowest 2 layers and their H are held. Here its cell has 56 Si, 40 H, Ti, 8 C and 4 N in all, on 1.18 nm², which makes 0.85 of the added species per nm². The p(2×2) buckling stands in for the real face's closely related c(4×2).", "definition": "A binding energy is the energy that takes one electron out of that atom's core shell, with the other electrons relaxed and the nuclei held, as in the main line of an X-ray photoelectron spectrum (XPS). It counts from the clean face's vacuum level, with the substrate's own lines held where they are on the clean face, as spectra are aligned in practice. A measured spectrum counts from the sample's Fermi level, and so lies several eV lower, so it's the distances between the lines here, the substrate's included, that compare with one. A shift is this line less the other, so that a positive one is a higher binding energy. Its initial-state part is the change in the depth of the shell's Kohn–Sham level without a hole, and its final-state part is the rest, which is negative where the hole is better screened. Satellites, multiplets and vibrations are left out.", "method": "Plane-wave PAW DFT in VASP 6.6.1, in r²SCAN, HSE06 and PBEsol, all on that one structure, with a cutoff of 450 eV, real-space projectors, Gaussian smearing of 0.05 eV, a shifted 2×2 mesh, and the Coulomb kernel cut off across the vacuum. The PAW files are Si_GW, H, Ti_sv, C and N_GW. Each energy is the difference of two self-consistent total energies, with and without the hole (ΔSCF). The hole is spherical and has no spin, and the rest of the core is frozen. The runs have no spin. The electron leaves the slab. Our own classical correction turns the thin slab, with a hole in every cell, into a thick solid with one hole. It treats the hole as a charge in a layered dielectric (after Komsa and Pasquarello, Phys. Rev. Lett. 110, 095505, 2013), whose permittivity is the slab's own answer to a field in r²SCAN. With a hole the bands' fillings are held, with few or no empty bands, so VASP's warnings of too few bands and of their order are expected. The energy is minimised until a step gains under 3 meV, or for at most 16 steps (twice, if those still gain over 30), in PBEsol from the ground state's orbitals, and then in each other functional from the last one's. That aims at the state which grows out of the ground state, though where the hole pulls an empty level down, electrons can drift into it. HSE06 took one point of that mesh, plus r²SCAN's change from there to the whole mesh. Charges are Bader's, from critic2, and count the hole's own. They're only a rough guide to a shift, since a hole makes its atom's basin swell, and the border between two atoms of one element moves easily. So a species' gain of Bader electrons overstates what the hole draws from the slab, most of all where its atom is bonded to the surface. A bond here is a distance within about 0.4 Å of the sum of two covalent radii.", "scale": "The calculation gives only differences, so each functional is made to match one measured line of each element, which no shift depends on: Ti 2p3/2 at 453.8 eV from the Fermi level in titanium (as given by the X-Ray Data Booklet), with HSE06 made to match r²SCAN on TiCl4 gas instead; N 1s at 405.52 eV in NH3 gas (as given by Jana and Herbert, 2023); C 1s at 290.84 eV in CH4 gas (as given by Wang and Chong, 2025); Si 2p3/2 at 107.1 eV in SiH4 gas (our estimate from the 107.3 eV that Ozaki et al., 2016 give for Si 2p, which we take for the doublet's centre). ", "known_errors": "Our lab check was on bare and ended faces of Si, Ge, diamond and SiC, small organic molecules on Si and Ge, and bare III–V faces. r²SCAN missed 31 measured shifts between two lines of one element in one sample by 0.12 eV on average, or 25% of their mean size (HSE06 by 0.12 eV and PBEsol by 0.14 eV), and by 0.6 at most, and had the right sign in 24 of the 25 of 0.2 eV or more. It missed 6 distances between lines of unlike elements by 0.17 eV on average, or 0.06% (HSE06 by 0.16 eV and PBEsol by 0.24 eV), and by 0.3 at most. In a change of those from one species or surface to another it missed by 0.23 eV, or 25% of the changes' mean size. That met our own marks. It had no case like this one, with such a species on this sort of substrate, so these values' errors may be larger. A transition metal's own line in a compound is less sure: r²SCAN missed 6 measured shifts of Ti, Cr, Fe and Co between gases by 0.45 eV on average, or 18% (HSE06 by 0.30 eV). The scale of Ti is set in a metallic crystal, and carries over to other materials less well. On such scales r²SCAN's binding energies of gases were off from measurements by -0.1 to +0.1 eV for Sn, -1.2 to -0.3 eV for Ti, -1.1 to -0.3 eV for Cr, +0.3 to +0.4 eV for Fe and +0.2 to +0.9 eV for Co (at most 0.3%), and no other element was tested. A distance between such a line and another element's has that error too, and shifts between like compounds should be surer. On the molecules by which we chose the PAW files, r²SCAN's shifts differed on average from those of all-electron PySCF, whose whole core relaxes, by 0.09 eV for Ti (3%; 3 molecules; 0.10 eV in the final-state part alone), 0.04 eV for N (1%; 8 molecules; 0.02 eV in the final-state part alone), 0.05 eV for C (1%; 10 molecules; 0.03 eV in the final-state part alone) and 0.18 eV for Si (7%; 6 molecules; 0.11 eV in the final-state part alone). In tests on a few insulators and semiconductors, a line moved by 0.03 eV on average and 0.16 at most with the holes twice as far apart, at the same coverage (21 holes, in PBEsol); by 0.03 eV on average and 0.10 at most with a thicker slab (9 holes, in PBEsol); by 0.01 eV on average and 0.08 at most with a finer k-mesh (15 holes, in PBEsol); by 0.03 eV on average and 0.13 at most with a cutoff of 600 eV and exact projectors (9 holes, in r²SCAN). No shift of a surface species from a free molecule was checked against measurements, and such a one also has the error of the face's vacuum level. The lines are for this coverage, and include the field of the species in the other cells. In three PBEsol tests outside metals, a quarter of the coverage moved a line by 0.14 to 0.37 eV, or 14 to 27% of the species' change to the vacuum level. A line also depends on its structure: bonds 0.02 Å shorter moved one molecule's Hf 4f by 0.22 eV.", "substrate": {"about": "Its own lines are of a hole on one atom near the clean slab's middle, which is only 4 Å under its outermost atoms, moved by their initial-state shifts to the mean of that element's atoms there.", "binding_energy_eV": {"Si 2p3/2": {"r²SCAN": 104.24, "HSE06": 104.29, "PBEsol": 104.34}}, "standard_deviation_of_those_atoms'_levels_in_r²SCAN_eV": {"Si": 0.17}, "electronic_permittivity_in_the_slab's_middle_in_r²SCAN": 12.5, "change_of_the_vacuum_level_from_the_clean_face's_in_r²SCAN_eV": -1.63}, "lines": [{"line": "Ti 2p3/2", "atom": "Ti1", "which_is": "Ti in C6H18N3Ti, bonded to 3 N, and to Si of the surface", "atoms_like_it_with_itself": 1, "bond_lengths_ang": {"N": [1.88, 1.88, 2.16], "surface Si": [2.57]}, "height_over_the_clean_face's_outermost_heavy_atom_ang": 1.5, "doubt": "Its energy was slow to settle, probably as electrons drifted into a level that the hole pulls down. So every functional's value may include some or all of that transfer, and a measured line may be split, or lie higher. ", "binding_energy_eV": {"r²SCAN": 460.7, "HSE06": 460.5, "PBEsol": 460.41}, "shifts": [{"from": "free Ti(NMe2)4's Ti bonded to 4 N", "eV": {"r²SCAN": 0.13, "HSE06": -0.07, "PBEsol": 0.1}, "initial-state_part_in_r²SCAN_eV": 2.34, "final-state_part_in_r²SCAN_eV": -2.21}], "in_r²SCAN": {"bader_charge_without_and_with_the_hole_e": [1.78, 1.43], "species'_gain_of_bader_electrons_with_the_hole": 0.71, "correction_for_the_hole's_images_already_included_eV": 2.7}}, {"line": "N 1s", "atom": "N2", "which_is": "N in C6H18N3Ti, bonded to 2 C and Ti, and to Si of the surface", "atoms_like_it_with_itself": 1, "bond_lengths_ang": {"C": [1.48, 1.48], "Ti": [2.16], "surface Si": [1.87]}, "height_over_the_clean_face's_outermost_heavy_atom_ang": 1.3, "binding_energy_eV": {"r²SCAN": 404.62, "HSE06": 404.67, "PBEsol": 404.64}, "shifts": [{"from": "free Ti(NMe2)4's N bonded to 2 C and Ti", "eV": {"r²SCAN": 1.78, "HSE06": 1.77, "PBEsol": 1.64}, "initial-state_part_in_r²SCAN_eV": 3.33, "final-state_part_in_r²SCAN_eV": -1.55}], "in_r²SCAN": {"bader_charge_without_and_with_the_hole_e": [-1.5, -1.34], "species'_gain_of_bader_electrons_with_the_hole": 0.27, "correction_for_the_hole's_images_already_included_eV": 2.71}}, {"line": "C 1s", "atom": "C3", "which_is": "C in C6H18N3Ti, bonded to 3 H and N", "atoms_like_it_with_itself": 5, "bond_lengths_ang": {"H": [1.09, 1.1, 1.1], "N": [1.44]}, "height_over_the_clean_face's_outermost_heavy_atom_ang": 2.2, "binding_energy_eV": {"r²SCAN": 291.06, "HSE06": 291.07, "PBEsol": 290.92}, "shifts": [{"from": "free Ti(NMe2)4's C bonded to 3 H and N (the mean of 8 such atoms, at 290.83 eV in r²SCAN, which lie from 290.77 to 290.88)", "eV": {"r²SCAN": 0.23, "HSE06": 0.22, "PBEsol": 0.12}, "initial-state_part_in_r²SCAN_eV": 1.84, "final-state_part_in_r²SCAN_eV": -1.61}], "in_r²SCAN": {"bader_charge_without_and_with_the_hole_e": [0.37, -0.76], "species'_gain_of_bader_electrons_with_the_hole": 0.24, "range_of_the_like_atoms'_initial-state_shifts_from_this_one_eV": [-0.15, 0.03], "correction_for_the_hole's_images_already_included_eV": 2.87}}, {"line": "C 1s", "atom": "C4", "which_is": "C in C6H18N3Ti, bonded to 3 H and N", "atoms_like_it_with_itself": 1, "bond_lengths_ang": {"H": [1.09, 1.1, 1.1], "N": [1.48]}, "height_over_the_clean_face's_outermost_heavy_atom_ang": 1.1, "binding_energy_eV": {"r²SCAN": 291.28, "HSE06": 291.29, "PBEsol": 291.09}, "shifts": [{"from": "free Ti(NMe2)4's C bonded to 3 H and N (the mean of 8 such atoms, at 290.83 eV in r²SCAN, which lie from 290.77 to 290.88)", "eV": {"r²SCAN": 0.46, "HSE06": 0.44, "PBEsol": 0.29}, "initial-state_part_in_r²SCAN_eV": 2.3, "final-state_part_in_r²SCAN_eV": -1.84}], "in_r²SCAN": {"bader_charge_without_and_with_the_hole_e": [0.25, -0.81], "species'_gain_of_bader_electrons_with_the_hole": 0.22, "correction_for_the_hole's_images_already_included_eV": 2.71}}, {"line": "N 1s", "atom": "N5", "which_is": "N in C2H6N, bonded to 2 C, and to Si of the surface", "atoms_like_it_with_itself": 1, "bond_lengths_ang": {"C": [1.45, 1.45], "surface Si": [1.74]}, "height_over_the_clean_face's_outermost_heavy_atom_ang": 1.4, "binding_energy_eV": {"r²SCAN": 403.34, "HSE06": 403.31, "PBEsol": 403.41}, "shifts": [{"from": "free Ti(NMe2)4's N bonded to 2 C and Ti", "eV": {"r²SCAN": 0.5, "HSE06": 0.41, "PBEsol": 0.41}, "initial-state_part_in_r²SCAN_eV": 1.8, "final-state_part_in_r²SCAN_eV": -1.3}], "in_r²SCAN": {"bader_charge_without_and_with_the_hole_e": [-1.54, -1.35], "species'_gain_of_bader_electrons_with_the_hole": 0.2, "correction_for_the_hole's_images_already_included_eV": 2.72}}, {"line": "N 1s", "atom": "N6", "which_is": "N in C6H18N3Ti, bonded to 2 C and Ti", "atoms_like_it_with_itself": 2, "bond_lengths_ang": {"C": [1.44, 1.45], "Ti": [1.88]}, "height_over_the_clean_face's_outermost_heavy_atom_ang": 3.2, "binding_energy_eV": {"r²SCAN": 403.49, "HSE06": 403.49, "PBEsol": 403.6}, "shifts": [{"from": "free Ti(NMe2)4's N bonded to 2 C and Ti", "eV": {"r²SCAN": 0.66, "HSE06": 0.59, "PBEsol": 0.6}, "initial-state_part_in_r²SCAN_eV": 2.32, "final-state_part_in_r²SCAN_eV": -1.66}], "in_r²SCAN": {"bader_charge_without_and_with_the_hole_e": [-1.24, -1.19], "species'_gain_of_bader_electrons_with_the_hole": 0.41, "range_of_the_like_atoms'_initial-state_shifts_from_this_one_eV": [0.0, 0.11], "correction_for_the_hole's_images_already_included_eV": 2.96}}, {"line": "C 1s", "atom": "C7", "which_is": "C in C2H6N, bonded to 3 H and N", "atoms_like_it_with_itself": 2, "bond_lengths_ang": {"H": [1.09, 1.1, 1.1], "N": [1.45]}, "height_over_the_clean_face's_outermost_heavy_atom_ang": 1.7, "binding_energy_eV": {"r²SCAN": 290.56, "HSE06": 290.52, "PBEsol": 290.45}, "shifts": [{"from": "free Ti(NMe2)4's C bonded to 3 H and N (the mean of 8 such atoms, at 290.83 eV in r²SCAN, which lie from 290.77 to 290.88)", "eV": {"r²SCAN": -0.27, "HSE06": -0.33, "PBEsol": -0.35}, "initial-state_part_in_r²SCAN_eV": 1.3, "final-state_part_in_r²SCAN_eV": -1.57}], "in_r²SCAN": {"bader_charge_without_and_with_the_hole_e": [0.37, -0.78], "species'_gain_of_bader_electrons_with_the_hole": 0.15, "range_of_the_like_atoms'_initial-state_shifts_from_this_one_eV": [0.0, 0.24], "correction_for_the_hole's_images_already_included_eV": 2.78}}, {"line": "Si 2p3/2", "atom": "Si8", "which_is": "surface Si bonded to 3 Si, and to N of the species", "atoms_like_it_with_itself": 2, "bond_lengths_ang": {"Si": [2.36, 2.38, 2.4], "species N": [1.74]}, "height_over_the_clean_face's_outermost_heavy_atom_ang": -0.3, "binding_energy_eV": {"r²SCAN": 104.75, "HSE06": 104.8, "PBEsol": 104.76}, "shifts": [{"from": "the substrate's own line", "eV": {"r²SCAN": 0.5, "HSE06": 0.51, "PBEsol": 0.42}, "initial-state_part_in_r²SCAN_eV": 0.28, "final-state_part_in_r²SCAN_eV": 0.22}], "in_r²SCAN": {"bader_charge_without_and_with_the_hole_e": [0.79, -0.27], "range_of_the_like_atoms'_initial-state_shifts_from_this_one_eV": [0.0, 0.27], "correction_for_the_hole's_images_already_included_eV": 2.56}}, {"line": "Si 2p3/2", "atom": "Si9", "which_is": "surface Si bonded to 3 Si, and to Ti of the species", "atoms_like_it_with_itself": 1, "bond_lengths_ang": {"Si": [2.37, 2.37, 2.4], "species Ti": [2.57]}, "height_over_the_clean_face's_outermost_heavy_atom_ang": -0.2, "binding_energy_eV": {"r²SCAN": 103.84, "HSE06": 103.93, "PBEsol": 103.98}, "shifts": [{"from": "the substrate's own line", "eV": {"r²SCAN": -0.41, "HSE06": -0.37, "PBEsol": -0.36}, "initial-state_part_in_r²SCAN_eV": -0.37, "final-state_part_in_r²SCAN_eV": -0.04}], "in_r²SCAN": {"bader_charge_without_and_with_the_hole_e": [-0.22, -1.38], "correction_for_the_hole's_images_already_included_eV": 2.58}}], "agreement_of_the_functionals": {"shifts_whose_sign_they_agree_on": 8, "shifts_whose_sign_they_disagree_on": 0, "other_shifts_within_0.1_eV_of_zero_in_one_or_more": 1, "their_mean_span": "0.11 eV, or 20% of the shifts' mean size"}, "clean_face's_top_atoms'_binding_energies_in_r²SCAN_eV": ["Si bonded to 3 Si, 0.0 Å deep: 103.74", "Si bonded to 4 Si, 1.5 Å deep: 104.27", "Si bonded to 3 Si, 0.7 Å deep: 104.46"], "structure": {"about": "In Å, with z along the outward normal. The atoms with lines are numbered, and the rest of the species and the slab's nearest atoms follow.", "cell_ang": [[10.872, 0.0, 0.0], [0.0, 10.872, 0.0], [0.0, 0.0, 25.0]], "atoms": ["Ti1 0.00 0.00 0.00", "N2 -1.30 -1.71 -0.24", "C3 -2.07 2.21 0.72", "C4 -2.57 -0.98 -0.38", "N5 4.00 -1.73 -0.15", "N6 0.79 -0.40 1.66", "C7 4.57 -3.01 0.22", "Si8 3.52 -1.39 -1.79", "Si9 1.85 0.34 -1.74", "C 4.53 -0.62 0.62", "H 4.53 -0.88 1.69", "H 5.56 -0.36 0.35", "H 3.91 0.27 0.48", "H 5.66 -3.05 0.09", "H 4.13 -3.81 -0.38", "H 4.36 -3.23 1.27", "C 0.83 0.36 2.89", "C 1.46 -1.67 1.79", "H 1.87 0.60 3.17", "H 0.28 1.30 2.79", "H 0.39 -0.21 3.71", "H 1.49 -2.22 0.84", "H 0.95 -2.30 2.54", "H 2.50 -1.54 2.11", "C 0.26 2.68 0.46", "N -0.79 1.67 0.33", "H 1.26 2.23 0.32", "H 0.23 3.15 1.44", "H 0.15 3.46 -0.31", "H -2.89 1.53 0.50", "H -2.08 2.44 1.80", "H -2.28 3.16 0.20", "C -1.45 -2.69 0.86", "H -0.55 -3.31 0.92", "H -1.60 -2.17 1.80", "H -2.30 -3.34 0.65", "H -2.48 -0.18 -1.13", "H -3.37 -1.66 -0.73", "H -2.87 -0.56 0.58", "Si -0.76 -2.45 -1.87", "Si 2.58 -3.21 -2.95", "Si 0.10 -0.58 -3.06", "Si 2.81 2.16 -2.93", "Si 5.33 -0.47 -3.04", "Si 8.82 4.37 -2.30", "Si -2.67 -3.35 -2.98", "Si 11.82 6.75 -1.47", "Si 7.21 5.85 -1.60", "Si 10.92 5.12 -2.95", "Si 8.11 2.28 -3.03", "Si 6.00 1.62 -2.28", "Si 1.39 -1.92 -4.49", "Si -1.35 0.83 -4.28", "Si 4.01 0.86 -4.49", "Si 6.81 -1.88 -4.24"]}, "run_times": ["the ground state of a slab in VASP, in PBEsol and then r²SCAN, with its answer to a field (109 atoms): 672 s on 16 vCPUs (AMD EPYC).", "the ground state of a slab in VASP, in PBEsol and then r²SCAN and then HSE06 (109 atoms): 761 s on 16 vCPUs (Intel Xeon).", "a core hole of a slab in VASP, in PBEsol and then r²SCAN, 9 runs (109 atoms): 282 to 563 s each on 16 vCPUs (AMD EPYC, Intel Xeon).", "a core hole of a slab in VASP, in PBEsol and then r²SCAN and then HSE06, 9 runs (109 atoms): 483 to 677 s each on 16 vCPUs (AMD EPYC, Intel Xeon)."]}